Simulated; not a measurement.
{"material": "amorphous Si₃₅Se₆₅", "nominal_atomic_percent": {"Se": 65.0, "Si": 35.0}, "how_its_cells_were_made": "A learned potential (a NEP) cooled 6 melts of about 100 atoms (starting temperature 1200 K) at 0.7 K/ps, under 0.3 GPa, and another, PET-MAD, annealed them. VASP, in r²SCAN+rVV10 without spin, then relaxed each glass's atoms and volume at 0 K. The melts were cooled under a load, which was chosen to bring six trial glasses near their measured densities. So fast a quench leaves more disorder than a real glass has, and the composition may really crystallise or unmix.", "cell": "Number 1 of 6. One cell's values scatter about the glass's.", "atoms_in_the_cell": {"Se": 65, "Si": 35}, "structure": {"method": "A learned potential's quench, last relaxed in r²SCAN+rVV10 by our DFT code.", "cubic_cell_side_angstrom": 14.522, "positions_angstrom": {"Se": [[10.6, 8.14, 13.73], [0.31, 12.19, 13.94], [9.94, 13.29, 10.12], [8.56, 11.38, 12.5], [12.9, 2.28, 5.54], [0.35, 6.09, 7.22], [2.45, 8.9, 2.59], [1.69, 2.81, 7.76], [9.52, 5.08, 12.16], [11.32, 10.14, 8.57], [6.39, 5.53, 5.22], [10.25, 7.46, 2.75], [5.53, 11.75, 2.59], [3.11, 8.43, 6.36], [11.23, 2.03, 8.89], [9.48, 3.66, 5.64], [13.56, 14.38, 11.49], [3.5, 14.29, 1.35], [13.54, 13.48, 3.93], [13.96, 5.42, 13.21], [11.4, 3.58, 2.34], [4.69, 2.14, 9.92], [5.46, 14.5, 4.44], [0.01, 9.85, 6.76], [8.14, 1.74, 11.67], [7.39, 8.92, 4.38], [1.85, 4.09, 11.28], [4.0, 5.7, 8.42], [5.67, 11.51, 6.33], [2.52, 0.36, 12.44], [4.86, 3.05, 2.72], [11.89, 10.95, 12.08], [5.16, 2.44, 13.74], [14.45, 8.66, 14.25], [0.13, 14.14, 7.16], [6.88, 7.97, 13.04], [4.84, 11.11, 13.5], [13.57, 9.56, 2.95], [8.87, 7.88, 10.19], [3.62, 14.09, 7.83], [5.02, 5.52, 11.69], [10.82, 13.63, 6.47], [8.14, 2.61, 0.75], [5.45, 2.73, 6.56], [12.1, 7.32, 5.72], [5.99, 13.32, 10.68], [10.94, 10.52, 5.11], [10.76, 0.5, 14.32], [7.08, 13.82, 0.01], [8.06, 4.32, 8.78], [2.04, 7.76, 11.35], [11.36, 5.43, 8.69], [1.54, 2.82, 0.46], [2.69, 4.92, 4.85], [6.26, 6.5, 1.7], [2.81, 6.01, 0.1], [2.42, 12.2, 4.79], [0.01, 5.95, 2.5], [0.3, 11.01, 10.2], [14.5, 1.05, 0.64], [1.91, 1.45, 4.39], [9.88, 11.05, 1.58], [7.8, 0.65, 8.14], [12.9, 7.67, 10.66], [9.97, 0.62, 3.5]], "Si": [[6.51, 12.38, 12.65], [0.57, 7.94, 3.51], [5.57, 10.32, 4.37], [7.12, 8.37, 0.74], [2.32, 4.92, 7.11], [3.97, 8.6, 4.26], [0.99, 13.95, 5.01], [14.49, 7.47, 12.28], [10.13, 1.84, 1.57], [3.32, 1.47, 14.29], [11.7, 8.71, 3.95], [10.08, 3.72, 7.86], [3.84, 4.25, 10.2], [4.75, 3.99, 4.8], [9.45, 8.8, 1.07], [0.5, 14.39, 13.29], [7.98, 14.44, 10.3], [10.04, 0.19, 8.32], [10.99, 2.5, 4.34], [4.22, 13.2, 5.79], [6.2, 10.53, 0.78], [12.84, 9.9, 10.29], [3.83, 1.02, 3.2], [3.79, 1.87, 7.84], [2.85, 5.86, 12.33], [8.6, 0.99, 13.76], [8.18, 11.66, 0.21], [8.95, 7.28, 12.4], [12.3, 9.44, 6.64], [0.57, 6.53, 0.34], [9.46, 5.69, 9.95], [12.85, 0.01, 5.85], [0.91, 7.9, 5.9], [5.89, 7.24, 3.84], [13.8, 12.16, 11.92]]}}, "density": {"method": "The volume that VASP's r²SCAN+rVV10 gave after the learned potential's quench.", "known_error": "It was about 4% under the measured density in 32 chalcogenide glasses and films.", "g_per_cm3": 3.32}, "thermal_conductivity": {"method": "Calculated by the harmonic theory of Allen and Feldman, in r²SCAN+rVV10 without spin, by our plane-wave PAW DFT code. That relaxed the cell's atoms again at its volume, to 0.003 eV/Å, and found its force constants by perturbation theory, at 300 eV and Γ. They were interpolated to 4×4×4 wavevectors, with the long-ranged forces of the Born charges. A mode's diffusivity sums its couplings to the others by the heat flux, and we gave that sum's delta function a Gaussian's standard deviation of 0.51 meV, which is four spacings of the lower half of the modes. The modes have Bose–Einstein statistics, and the structure is frozen at every temperature. Anharmonicity, the long free paths of sound waves, any electrons' heat and a film's interfaces are left out.", "known_error": "It usually reads low, and it failed its check on changes. For about 35 chalcogenide glasses and films at room temperature, it gave a median of about 0.75 of the measured value, and 0.6 to 1.15 for eight in ten. Most bulk selenides read about 0.7, as did Ge₂Sb₂Te₅, the best-measured film, while one laboratory's films and two Te-rich glasses mostly read high. It followed the changes among bulk Ge–Ga–Se glasses, but among like tellurides it did worse than assuming none. Other temperatures are unchecked, and many such glasses soften or crystallise below 600 K.", "at_300_k_w_per_m_k": 0.181, "along_x_y_and_z_at_300_k_w_per_m_k": [0.122, 0.175, 0.247], "by_temperature_w_per_m_k": {"100 K": 0.14, "150 K": 0.158, "200 K": 0.169, "250 K": 0.177, "300 K": 0.181, "400 K": 0.187, "500 K": 0.19, "600 K": 0.191}}, "dielectric_response": {"method": "Perturbation theory in r²SCAN+rVV10 by our DFT code, on one shifted k-point, with the ions' part from the harmonic modes at Γ. One soft mode can dominate that part in a cell.", "known_error": "These weren't checked against measurements, and defect levels in a quenched cell's gap can inflate them. In 99 chalcogenide cells the electronic constant was a median 6% above that of a method in VASP, and the static one 9%.", "electronic_dielectric_constant": 4.78, "static_dielectric_constant": 6.55, "mean_born_charges_e": {"Se": -1.12, "Si": 2.09}}, "run_times": ["r²SCAN+rVV10 relaxation, perturbation theory with a field and Allen–Feldman sums in our DFT code (100 atoms): 802 s on 16 vCPUs (AMD EPYC)."]}